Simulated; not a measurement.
{"property": "segregation of a dopant, solute or vacancy to a planar fault", "host": "Ag", "host_structure": "fcc", "fault": "coherent twin boundary on (1 1 1)", "guest": "Mn on a site of Ag", "series": ["Guests on sites of Ag at the coherent twin boundary on (1 1 1) in fcc Ag"], "definition": "A segregation energy is that of the cell with the guest at a site, less that with it at the reference, 7.1 Å from the fault's middle. A negative one means that the fault binds the guest.", "method": "r²SCAN, with plane waves and PAW, in a fixed periodic cell of 168 sites, in which the faults lie 17 Å apart and the guest 10.1 Å from its images. The learned potential PET-MAD, which knows no charge, relaxed 12 starts, with the guest or its neighbours pushed off each site. r²SCAN relaxed every atom, from each ideal site, keeping each start's symmetry. The plane waves faded out smoothly about a cutoff of 480 eV, with Gaussian smearing of 0.2 eV, and energies are taken to zero width. It was relaxed on 4×4×1 k-points, and its energy is on 6×6×2. The DFT code's search for lower electronic states ran on each final structure, on the coarser mesh, and included magnetic ones. PBEsol and RPBE repeated the main sites as single points on r²SCAN's structures, at 360 and 360 eV. The structures were scaled by 0.988 for PBEsol and 1.026 for RPBE, which brings the pure host to that functional's own volume. There is no spin–orbit coupling, and no vibration or temperature. Neighbours are listed out to 3.54 Å, or to 1.22 times the nearest one's distance if that is more.", "known_errors": "No segregation energy has been checked directly. The changes that they imply in an intrinsic fault's energy missed their check against four measured alloys of Cu and Ag, with 5 to 10% of solute: all fell, as measured, but the median error was 75% (8 mJ/m²), and the three of Cu fell too far. Wider or longer cells, or denser k-meshes, moved the energies of ten substitutional solutes in nonmagnetic elemental metals by 0.005 eV (5%) on average, and at most by 0.02. Larger cells weren't tried in compounds. A search with three times the starts and no symmetry changed one of 13 cases drawn at random, none of them an interstitial, by over 0.01 eV. That was Ni in TiN, by 0.06, which can leave its site in several directions. A metal's expansion is an estimate, corrected by the finer mesh's stress and a guessed stiffness, and can differ by 0.05 Å from its relaxed structure's.", "segregation_energy_on_the_site_nearest_the_fault's_middle_eV": {"r2SCAN": 0.0, "PBEsol": 0.008, "RPBE": 0.002}, "agreement": "Every method is within 0.01 of zero.", "sites": [{"height_ang": 0.0, "segregation_energy_eV": {"r2SCAN": 0.0, "PBEsol": 0.008, "RPBE": 0.002}, "r2SCAN": {"without_the_guest": {"stacking": "hexagonal", "neighbours_ang": "12 Ag at 2.905", "bader_charge_e": 0.0}, "neighbours_ang": "12 Ag at 2.888", "move_off_the_site_ang": 0.0, "bader_charge_e": 0.81, "moment_muB": 4.38, "segregation_on_the_coarser_mesh_eV": 0.002}}, {"height_ang": -2.37, "segregation_energy_eV": {"r2SCAN": 0.0, "PBEsol": 0.001, "RPBE": 0.0}, "r2SCAN": {"without_the_guest": {"stacking": "cubic", "neighbours_ang": "12 Ag at 2.904", "bader_charge_e": 0.0}, "neighbours_ang": "12 Ag at 2.888", "move_off_the_site_ang": 0.0, "bader_charge_e": 0.81, "moment_muB": 4.38, "segregation_on_the_coarser_mesh_eV": 0.001}}, {"height_ang": -4.75, "segregation_energy_eV": {"r2SCAN": 0.0}, "r2SCAN": {"without_the_guest": {"stacking": "cubic", "neighbours_ang": "12 Ag at 2.903", "bader_charge_e": 0.0}, "neighbours_ang": "12 Ag at 2.887", "move_off_the_site_ang": 0.0, "bader_charge_e": 0.81, "moment_muB": 4.37, "segregation_on_the_coarser_mesh_eV": 0.001}}, {"height_ang": -7.12, "role": "the reference", "stands_at_eV": 0.0, "r2SCAN": {"without_the_guest": {"stacking": "cubic", "neighbours_ang": "12 Ag at 2.903", "bader_charge_e": 0.0}, "neighbours_ang": "12 Ag at 2.887", "move_off_the_site_ang": 0.0, "bader_charge_e": 0.81, "moment_muB": 4.37}}], "change_in_the_fault's_energy_for_each_percent_of_those_sites_mJ_per_m2": {"about": "It's an estimate for dilute guests spread at random, with no segregation. One part sums the energies on the 3 atomic planes of Ag nearest the fault, and is uncertain by about 0.3, from the reference alone. The other is from the clean fault's energies in the DFT code under biaxial strains of ±2%, as each per cent changes the lattice by −0.021%, taken as alike along all axes.", "r2SCAN": 0.0, "its_parts": {"from_the_sites": 0.0, "from_the_lattice": 0.0}}, "relaxation_volume_at_the_reference_from_the_cell's_pressure_r2SCAN_ang3": -1.1, "clean_fault_r2SCAN": {"energy_mJ_per_m2": 9.2, "expansion_along_the_normal_ang": 0.01, "volume_for_each_site_ang3": 17.31}, "perfect_crystal_r2SCAN": {"space_group": "Fm-3m (225)", "unstrained_cell_to_which_the_indices_refer": {"a_ang": 4.105, "b_ang": 4.105, "c_ang": 4.105, "alpha": 90.0, "beta": 90.0, "gamma": 90.0}, "bulk_modulus_at_fixed_shape_and_sites_GPa": 103}, "structures_r2SCAN": {"about": "The atoms are those nearest the guest, in Å from it, with z along the fault's normal.", "cell_ang": [[8.708, -5.028, 0.0], [0.0, 10.055, 0.0], [0.0, 0.0, 33.204]], "at_a_height_of_0.0_ang": ["Mn 0.000 0.000 0.000", "Ag 1.443 2.500 0.000", "Ag 2.887 0.000 0.000", "Ag -1.444 -2.500 0.000", "Ag 1.444 -2.500 0.000", "Ag -2.887 0.000 0.000", "Ag -1.443 2.500 0.000", "Ag 1.444 0.833 -2.360", "Ag 1.444 0.833 2.360", "Ag 0.000 -1.667 -2.360", "Ag 0.000 -1.667 2.360", "Ag -1.444 0.834 -2.360", "Ag -1.444 0.834 2.360", "Ag -2.903 -1.676 -2.374", "Ag -2.903 -1.676 2.374", "Ag 2.903 -1.676 -2.374", "Ag 2.903 -1.676 2.374", "Ag 0.000 3.352 -2.374", "Ag 0.000 3.352 2.374", "Ag 4.353 2.513 0.000", "Ag 0.000 -5.027 0.000", "Ag -4.353 2.513 0.000", "Ag 2.903 3.351 -2.374", "Ag 2.903 3.351 2.374", "Ag 4.354 0.838 -2.374", "Ag 4.354 0.838 2.374", "Ag -1.451 -0.837 -4.741", "Ag -1.451 -0.837 4.741", "Ag -1.451 -4.190 -2.374", "Ag -1.451 -4.190 2.374"], "at_the_reference": ["Mn 0.000 0.000 0.000", "Ag 1.444 0.834 -2.357", "Ag 1.443 2.500 0.000", "Ag 2.887 0.000 0.000", "Ag -1.443 -2.500 0.000", "Ag 0.000 -1.667 -2.357", "Ag 1.443 -2.500 0.000", "Ag -2.887 0.000 0.000", "Ag -1.444 0.834 -2.357", "Ag -1.443 2.500 0.000", "Ag -1.444 -0.834 2.357", "Ag 1.444 -0.834 2.357", "Ag 0.000 1.667 2.357", "Ag 2.903 1.676 2.371", "Ag -2.903 -1.676 -2.371", "Ag 0.000 -3.352 2.371", "Ag 2.903 -1.676 -2.371", "Ag -2.903 1.676 2.371", "Ag 0.000 3.352 -2.371", "Ag 1.450 0.837 4.738", "Ag 2.903 3.351 -2.369", "Ag 4.354 0.838 -2.369", "Ag -1.450 -0.837 -4.739", "Ag -1.451 -4.189 -2.369", "Ag 0.000 -1.675 4.738", "Ag 1.450 -0.837 -4.739", "Ag 1.451 -4.189 -2.369", "Ag -4.354 0.838 -2.369", "Ag -2.903 3.351 -2.369", "Ag -1.450 0.837 4.738"]}, "run_times": ["r²SCAN relaxation of the perfect crystal, in the DFT code (1 atoms): 11 s on 8 vCPUs (AMD EPYC).", "r²SCAN relaxation of a fault, with single points of it and of the perfect crystal, in the DFT code (14 atoms): 282 s on 16 vCPUs (AMD EPYC).", "a search of a guest's sites and forms on the learned potential PET-MAD (168 atoms): 41 s on 16 vCPUs (Intel Xeon).", "r²SCAN runs of the wide cell without a guest, in the DFT code, 2 runs (168 atoms): 130 to 309 s each on 16 vCPUs (AMD EPYC, Intel Xeon 6975P-C).", "r²SCAN relaxation and single point of a guest at one site, in the DFT code, 3 runs (168 atoms): 50 to 53 s each on one H100.", "r²SCAN relaxation and single point of a guest at one site, in the DFT code (168 atoms): 1,909 s on 16 vCPUs (Intel Xeon 6975P-C).", "PBEsol search for the perfect crystal's volume, in the DFT code (1 atoms): 5 s on 8 vCPUs (AMD EPYC).", "PBEsol single points on r²SCAN's structures, in the DFT code, 3 runs (168 atoms): 740 to 988 s each on 16 vCPUs (AMD EPYC 9755).", "RPBE search for the perfect crystal's volume, in the DFT code (1 atoms): 6 s on 8 vCPUs (AMD EPYC).", "RPBE single points on r²SCAN's structures, in the DFT code, 3 runs (168 atoms): 827 to 923 s each on 16 vCPUs (Intel Xeon 6975P-C)."]}